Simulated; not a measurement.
{"material": "amorphous Fe₆₈B₂₇Ga₅", "nominal_atomic_percent": {"B": 27.0, "Fe": 68.0, "Ga": 5.0}, "how_its_cells_were_made": "The learned potential PET-OMat-S 1.0 cooled 4 melts of about 100 atoms (starting temperature 2400 to 2600 K) at 66 to 73 K/ps, with its pressure corrected to DFT's, to 45% of their starting temperature, and then to 300 K in a few ps. VASP, in r²SCAN at one k-point, with collinear spin from a ferromagnetic start, then relaxed each glass's atoms and volume at 0 K. So fast a quench leaves more disorder than a real glass has, and the composition may really crystallise or unmix.", "cell": "Number 2 of 4. One cell's values scatter about the glass's.", "atoms_in_the_cell": {"B": 27, "Fe": 68, "Ga": 5}, "structure": {"method": "A learned potential's quench, relaxed in r²SCAN by VASP.", "cubic_cell_side_angstrom": 10.066, "positions_angstrom": {"B": [[7.87, 2.98, 1.94], [0.65, 7.4, 0.51], [7.82, 9.09, 6.92], [7.78, 1.61, 5.14], [6.53, 4.6, 9.06], [2.37, 2.14, 4.84], [1.84, 7.35, 8.03], [7.49, 7.63, 7.78], [5.31, 0.9, 7.2], [9.9, 4.56, 4.44], [9.19, 1.52, 4.02], [0.25, 3.28, 0.29], [5.76, 4.99, 0.5], [2.84, 5.67, 2.12], [3.33, 3.39, 7.57], [0.5, 8.89, 5.68], [3.53, 8.08, 0.49], [8.17, 8.14, 3.68], [2.98, 5.68, 5.31], [0.08, 5.97, 5.41], [1.1, 0.45, 8.62], [10.03, 3.64, 7.56], [1.09, 5.95, 1.59], [6.45, 4.65, 7.28], [4.88, 8.66, 4.45], [2.67, 0.63, 5.74], [7.39, 1.83, 9.13]], "Fe": [[4.17, 9.46, 6.28], [9.76, 1.98, 1.9], [8.54, 6.12, 4.02], [7.45, 6.16, 0.47], [4.11, 6.48, 3.67], [1.53, 1.93, 7.09], [0.25, 8.05, 3.91], [5.73, 6.48, 8.15], [1.81, 8.8, 9.52], [5.47, 2.79, 8.06], [1.37, 5.78, 3.71], [9.44, 2.36, 6.01], [6.51, 7.05, 2.76], [4.25, 4.64, 9.19], [8.62, 4.78, 6.17], [4.43, 7.11, 6.06], [4.57, 4.54, 6.19], [5.91, 9.01, 7.7], [0.46, 5.72, 7.61], [0.78, 2.93, 3.81], [7.44, 1.09, 7.18], [4.29, 4.17, 1.83], [6.02, 0.49, 5.27], [8.19, 3.5, 4.0], [7.17, 1.53, 3.2], [2.6, 8.67, 4.51], [2.17, 7.67, 1.97], [1.85, 3.98, 1.38], [4.62, 6.51, 1.13], [6.6, 3.1, 5.8], [3.08, 4.07, 3.97], [9.55, 1.91, 8.88], [0.89, 0.61, 4.73], [1.65, 7.09, 5.97], [1.48, 1.55, 0.19], [9.08, 7.49, 6.29], [7.93, 9.67, 9.0], [3.86, 7.97, 8.53], [6.15, 2.95, 0.5], [9.52, 4.54, 2.17], [5.57, 8.65, 0.31], [6.68, 7.97, 5.36], [5.15, 1.09, 1.84], [3.37, 0.86, 8.24], [5.58, 0.74, 9.35], [9.73, 7.71, 8.73], [9.72, 0.03, 7.22], [10.04, 5.38, 9.96], [7.92, 3.36, 7.89], [3.43, 0.05, 0.61], [2.95, 5.66, 7.51], [8.31, 3.74, 0.12], [1.57, 4.16, 5.95], [3.91, 0.56, 3.96], [2.76, 2.09, 2.51], [6.5, 9.39, 3.12], [8.12, 5.79, 8.25], [8.54, 9.76, 5.08], [2.38, 6.29, 9.88], [4.27, 8.72, 2.44], [9.06, 9.83, 2.76], [7.65, 0.98, 0.92], [9.91, 9.71, 0.4], [6.75, 4.67, 2.33], [1.67, 3.8, 8.8], [4.06, 2.16, 6.06], [1.89, 9.28, 7.09], [9.38, 7.05, 2.0]], "Ga": [[7.8, 8.56, 1.1], [5.18, 2.86, 3.79], [3.71, 2.47, 0.11], [6.37, 5.47, 4.85], [1.51, 9.98, 2.38]]}}, "density": {"method": "The volume that VASP's r²SCAN gave after the learned potential's quench.", "known_error": "Against 31 measured amorphous metals it was 3% high on average, and its root-mean-square error in a change was 9%.", "g_per_cm3": 7.23}}